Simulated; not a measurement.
{"formula": "Sr2CoWO6", "space_group": "P2_1/c", "property": "infrared spectrum", "method": {"name": "r²SCAN+U (U = 2.3 eV on Co and 3 eV on W), from the harmonic vibrations at Γ and the Born charges, with those charges from Berry phases, and with the electronic permittivity in HSE06", "program": "dft", "known_error": "In our tests of r²SCAN on 200 measured infrared and Raman lines of 41 crystals, half of the frequencies were within 1.6% and nine in ten within 7%, soft ones worst, but no intensity was compared with a measurement; none of those tests was on a magnet."}, "notes": ["In our tests HSE06's electronic permittivity was 5% below the measured one in MnO, and 7 to 25% below PBEsol+U's in four oxides.", "By symmetry, the optical modes are 12Ag + 12Bg, seen in Raman spectra alone; and 17Au + 16Bu, seen in infrared spectra alone.", "Only a few kinds of bond are examined in naming a mode's motion, so it may also stretch others.", "The lines are at their harmonic, transverse frequencies. Stability away from Γ wasn't calculated. Intensities are areas, averaged over directions and for a mole of the formula as it's written. A relative one has the largest as 100, and is null where symmetry forbids the line. Brackets give the direction of the field that is absorbed. Only the main shares of the kinetic energy are given.", "The values leave out spin–orbit coupling.", "The remaining notes are on the crystal's structure and ground state.", "In our tests on oxides, the gap in r²SCAN with a U missed measured ones by 0.5 eV on average, and was about as often too wide as too narrow.", "r²SCAN+U can choose the wrong magnetic order, or give one to a crystal that really has none."], "caution": "Some of these results are doubtful; see the notes after them.", "values": {"infrared_active_lines": 33, "strongest_line_cm-1": 607, "its_intensity_km_per_mol": 1360, "total_intensity_km_per_mol": 10246, "highest_polar_longitudinal_frequency_cm-1": 758, "lines": [{"frequency_cm-1": 78, "symmetry": "Ag", "relative_intensity": null, "raman_active": true, "kinetic_energy": "Sr 59%, O 41%"}, {"frequency_cm-1": 83, "symmetry": "Au (∥ b)", "relative_intensity": 0, "raman_active": false, "kinetic_energy": "Sr 51%, W 37%"}, {"frequency_cm-1": 87, "symmetry": "Bu (⊥ b)", "relative_intensity": 0, "raman_active": false, "kinetic_energy": "Sr 53%, W 41%"}, {"frequency_cm-1": 89, "symmetry": "Bg", "relative_intensity": null, "raman_active": true, "kinetic_energy": "O 84%, Sr 16%"}, {"frequency_cm-1": 101, "symmetry": "Au (∥ b)", "relative_intensity": 0, "raman_active": false, "kinetic_energy": "Sr 86%"}, {"frequency_cm-1": 103, "symmetry": "Bg", "relative_intensity": null, "raman_active": true, "kinetic_energy": "O 86%"}, {"frequency_cm-1": 110, "symmetry": "Ag", "relative_intensity": null, "raman_active": true, "kinetic_energy": "Sr 50%, O 50%"}, {"frequency_cm-1": 116, "symmetry": "Bg", "relative_intensity": null, "raman_active": true, "kinetic_energy": "Sr 85%, O 15%"}, {"frequency_cm-1": 126, "symmetry": "Bu (⊥ b)", "relative_intensity": 2, "raman_active": false, "kinetic_energy": "Sr 33%, Co 25%, W 24%"}, {"frequency_cm-1": 130, "symmetry": "Au (∥ b)", "relative_intensity": 13, "raman_active": false, "kinetic_energy": "Sr 39%, W 32%"}, {"frequency_cm-1": 139, "symmetry": "Ag", "relative_intensity": null, "raman_active": true, "kinetic_energy": "Sr 99%"}, {"frequency_cm-1": 140, "symmetry": "Au (∥ b)", "relative_intensity": 5, "raman_active": false, "kinetic_energy": "W 58%, Sr 17%"}, {"frequency_cm-1": 140, "symmetry": "Bu (⊥ b)", "relative_intensity": 17, "raman_active": false, "kinetic_energy": "Sr 65%, W 18%"}, {"frequency_cm-1": 142, "symmetry": "Bg", "relative_intensity": null, "raman_active": true, "kinetic_energy": "Sr 91%"}, {"frequency_cm-1": 146, "symmetry": "Au (∥ b)", "relative_intensity": 5, "raman_active": false, "kinetic_energy": "Sr 49%, Co 24%"}, {"frequency_cm-1": 151, "symmetry": "Bu (⊥ b)", "relative_intensity": 12, "raman_active": false, "kinetic_energy": "Sr 63%, W 18%"}, {"frequency_cm-1": 159, "symmetry": "Ag", "relative_intensity": null, "raman_active": true, "kinetic_energy": "Sr 81%, O 19%"}, {"frequency_cm-1": 169, "symmetry": "Bg", "relative_intensity": null, "raman_active": true, "kinetic_energy": "Sr 84%, O 16%"}, {"frequency_cm-1": 199, "symmetry": "Ag", "relative_intensity": null, "raman_active": true, "kinetic_energy": "O 90%"}, {"frequency_cm-1": 202, "symmetry": "Au (∥ b)", "relative_intensity": 10, "raman_active": false, "kinetic_energy": "Co 72%, O 16%"}, {"frequency_cm-1": 208, "symmetry": "Bu (⊥ b)", "relative_intensity": 4, "raman_active": false, "kinetic_energy": "Co 59%, O 25%"}, {"frequency_cm-1": 225, "symmetry": "Au (∥ b)", "relative_intensity": 27, "raman_active": false, "kinetic_energy": "Co 67%, O 30%"}, {"frequency_cm-1": 225, "symmetry": "Ag", "relative_intensity": null, "raman_active": true, "kinetic_energy": "O 99%"}, {"frequency_cm-1": 230, "symmetry": "Bu (⊥ b)", "relative_intensity": 34, "raman_active": false, "kinetic_energy": "Co 66%, O 27%"}, {"frequency_cm-1": 233, "symmetry": "Au (∥ b)", "relative_intensity": 0, "raman_active": false, "kinetic_energy": "Co 61%, O 19%"}, {"frequency_cm-1": 238, "symmetry": "Bu (⊥ b)", "relative_intensity": 28, "raman_active": false, "kinetic_energy": "Co 80%"}, {"frequency_cm-1": 247, "symmetry": "Au (∥ b)", "relative_intensity": 0, "raman_active": false, "kinetic_energy": "O 80%"}, {"frequency_cm-1": 255, "symmetry": "Bg", "relative_intensity": null, "raman_active": true, "kinetic_energy": "O 91%"}, {"frequency_cm-1": 262, "symmetry": "Au (∥ b)", "relative_intensity": 0, "raman_active": false, "kinetic_energy": "O 92%"}, {"frequency_cm-1": 268, "symmetry": "Bu (⊥ b)", "relative_intensity": 2, "raman_active": false, "kinetic_energy": "O 84%"}, {"frequency_cm-1": 283, "symmetry": "Bu (⊥ b)", "relative_intensity": 11, "raman_active": false, "kinetic_energy": "O 84%"}, {"frequency_cm-1": 290, "symmetry": "Au (∥ b)", "relative_intensity": 1, "raman_active": false, "kinetic_energy": "O 86%"}, {"frequency_cm-1": 298, "symmetry": "Bu (⊥ b)", "relative_intensity": 27, "raman_active": false, "kinetic_energy": "O 77%, W 17%"}, {"frequency_cm-1": 303, "symmetry": "Au (∥ b)", "relative_intensity": 87, "raman_active": false, "kinetic_energy": "O 59%, W 37%"}, {"frequency_cm-1": 314, "symmetry": "Bu (⊥ b)", "relative_intensity": 71, "raman_active": false, "kinetic_energy": "O 75%, W 23%"}, {"frequency_cm-1": 322, "symmetry": "Bu (⊥ b)", "relative_intensity": 99, "raman_active": false, "kinetic_energy": "O 74%, W 23%"}, {"frequency_cm-1": 370, "symmetry": "Bu (⊥ b)", "relative_intensity": 0, "raman_active": false, "kinetic_energy": "O 72%, W 17%"}, {"frequency_cm-1": 385, "symmetry": "Au (∥ b)", "relative_intensity": 1, "raman_active": false, "kinetic_energy": "O 78%"}, {"frequency_cm-1": 389, "symmetry": "Ag", "relative_intensity": null, "raman_active": true, "kinetic_energy": "O 100%"}, {"frequency_cm-1": 406, "symmetry": "Bg", "relative_intensity": null, "raman_active": true, "kinetic_energy": "O 100%"}, {"frequency_cm-1": 437, "symmetry": "Bg", "relative_intensity": null, "raman_active": true, "kinetic_energy": "O 100%"}, {"frequency_cm-1": 443, "symmetry": "Ag", "relative_intensity": null, "raman_active": true, "kinetic_energy": "O 100%"}, {"frequency_cm-1": 445, "symmetry": "Au (∥ b)", "relative_intensity": 0, "raman_active": false, "kinetic_energy": "O 86%"}, {"frequency_cm-1": 448, "symmetry": "Ag", "relative_intensity": null, "raman_active": true, "kinetic_energy": "O 100%"}, {"frequency_cm-1": 471, "symmetry": "Bg", "relative_intensity": null, "raman_active": true, "kinetic_energy": "O 100%"}, {"frequency_cm-1": 578, "symmetry": "Ag", "relative_intensity": null, "raman_active": true, "kinetic_energy": "O 100%", "motion": "stretches W–O"}, {"frequency_cm-1": 586, "symmetry": "Ag", "relative_intensity": null, "raman_active": true, "kinetic_energy": "O 100%", "motion": "stretches W–O"}, {"frequency_cm-1": 586, "symmetry": "Bg", "relative_intensity": null, "raman_active": true, "kinetic_energy": "O 100%", "motion": "stretches W–O"}, {"frequency_cm-1": 592, "symmetry": "Bu (⊥ b)", "relative_intensity": 0, "raman_active": false, "kinetic_energy": "O 95%", "motion": "stretches W–O"}, {"frequency_cm-1": 600, "symmetry": "Au (∥ b)", "relative_intensity": 88, "raman_active": false, "kinetic_energy": "O 96%", "motion": "stretches W–O"}, {"frequency_cm-1": 603, "symmetry": "Au (∥ b)", "relative_intensity": 10, "raman_active": false, "kinetic_energy": "O 96%", "motion": "stretches W–O"}, {"frequency_cm-1": 607, "symmetry": "Bu (⊥ b)", "relative_intensity": 100, "raman_active": false, "kinetic_energy": "O 97%", "motion": "stretches W–O"}, {"frequency_cm-1": 612, "symmetry": "Bu (⊥ b)", "relative_intensity": 95, "raman_active": false, "kinetic_energy": "O 97%", "motion": "stretches W–O"}, {"frequency_cm-1": 614, "symmetry": "Au (∥ b)", "relative_intensity": 2, "raman_active": false, "kinetic_energy": "O 93%", "motion": "stretches W–O"}, {"frequency_cm-1": 742, "symmetry": "Bg", "relative_intensity": null, "raman_active": true, "kinetic_energy": "O 99%", "motion": "stretches W–O"}, {"frequency_cm-1": 817, "symmetry": "Bg", "relative_intensity": null, "raman_active": true, "kinetic_energy": "O 100%", "motion": "stretches W–O"}, {"frequency_cm-1": 837, "symmetry": "Ag", "relative_intensity": null, "raman_active": true, "kinetic_energy": "O 100%", "motion": "stretches W–O"}]}, "structure": {"cell": {"a": 5.621, "b": 5.612, "c": 9.708, "beta": 125.27}, "sites": [["Sr", "4e", 0.253, 0.0199, 0.7499], ["Co", "2a", 0, 0, 0], ["W", "2d", 0.5, 0, 0.5], ["O", "4e", 0.208, 0.0077, 0.2609], ["O", "4e", 0.2645, 0.7162, 0.0266], ["O", "4e", 0.3146, 0.2363, 0.0284]], "relaxed_in": "r²SCAN+U (U = 2.3 eV on Co and 3 eV on W)", "starting_structure": "a measured one from the Crystallography Open Database"}, "ground_state": {"method": "r²SCAN+U", "program": "dft", "energy_above_hull_meV_per_atom": 0, "magnetic_order": "antiferromagnetic"}, "notes_on_the_results": {"notes": ["The second strongest line, at 322 cm⁻¹, is 99% as strong as the strongest, so a small error could make them change places.", "The Born charges, as means over directions and each element's atoms, are 2.56 for Sr, 2.68 for Co, 7.45 for W and −2.54 for O. A line's dipole needn't follow from the mean Born charges, since their principal values run from −4.19 to −1.68 for O."]}, "run_times": {"this_property": ["r²SCAN+U finite-difference Γ-point phonons with their ground state (40 atoms, 32 k-points, spin-polarised): 2.8 h on 16 vCPUs (AMD EPYC).", "r²SCAN+U single point with Berry-phase polarisation, 31 runs (40 atoms, 45 k-points, spin-polarised): 2.6 to 8.0 min each on 16 vCPUs (AMD EPYC), summing to 3.4 h.", "HSE06 single point (40 atoms, 12 k-points, spin-polarised): 14 min on 16 vCPUs (AMD EPYC).", "HSE06 DFPT permittivity and Born charges with their ground state (40 atoms, 12 k-points, spin-polarised): 44 min on 32 vCPUs (AMD EPYC).", "Together these used 127 vCPU-hours."]}}